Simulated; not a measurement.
{"formula": "C12H9BrCl3NO", "space_group": "P-1", "property": "band gap", "method": {"name": "HSE06, without phonons or spin–orbit coupling, but for the values that name the coupling", "program": "dft", "known_error": "In our tests on crystals of molecules or rare-gas atoms, HSE06's gap was 2 to 4.6 eV narrower than our G₀W₀'s and 3.8 narrower than one measured band gap, though 0.3 above one edge of absorption."}, "notes": ["Coordinates of k are in the reciprocal axes of the conventional cell."], "structure": {"cell": {"a": 6.91, "b": 9.262, "c": 11.02, "alpha": 83.46, "beta": 78.85, "gamma": 76.89}, "sites": [["C", "2i", 0.041, 0.101, 0.2206], ["C", "2i", 0.0558, 0.2155, 0.1274], ["C", "2i", 0.0744, 0.7538, 0.9582], ["C", "2i", 0.104, 0.9838, 0.7739], ["C", "2i", 0.1452, 0.6618, 0.4837], ["C", "2i", 0.1472, 0.5814, 0.5985], ["C", "2i", 0.2171, 0.8397, 0.9509], ["C", "2i", 0.2324, 0.9552, 0.8602], ["C", "2i", 0.2443, 0.5934, 0.3759], ["C", "2i", 0.2457, 0.4335, 0.604], ["C", "2i", 0.3429, 0.4459, 0.3836], ["C", "2i", 0.3457, 0.3621, 0.4974], ["H", "2i", 0.027, 0.1595, 0.4456], ["H", "2i", 0.0648, 0.6637, 0.0294], ["H", "2i", 0.074, 0.6326, 0.6836], ["H", "2i", 0.1158, 0.0729, 0.7018], ["H", "2i", 0.1695, 0.2811, 0.1215], ["H", "2i", 0.1846, 0.97, 0.351], ["H", "2i", 0.2429, 0.6553, 0.2865], ["H", "2i", 0.2937, 0.111, 0.2866], ["H", "2i", 0.3439, 0.0218, 0.8563], ["O", "2i", 0.0502, 0.805, 0.4723], ["N", "2i", 0.1616, 0.0767, 0.3135], ["Br", "2i", 0.4016, 0.7933, 0.0647], ["Cl", "2i", 0.2397, 0.3378, 0.7481], ["Cl", "2i", 0.4641, 0.365, 0.248], ["Cl", "2i", 0.4667, 0.1781, 0.5055]], "relaxed_in": "r²SCAN+rVV10", "starting_structure": "a measured one from the Crystallography Open Database"}, "values": {"band_gap_eV": 4.38, "gap_type": "indirect, but nearly direct", "valence_top_at": "zone-boundary point k = (0, 0.5, 0.5)", "conduction_bottom_at": "zone-boundary point k = (0.5, 0, 0)", "least_direct_gap_eV": 4.39, "least_direct_gap_at": "zone-boundary point k = (0, 0.5, 0.5)", "band_gap_with_spin_orbit_eV": 4.38}, "ground_state": {"method": "r²SCAN+rVV10", "program": "dft", "energy_above_hull_meV_per_atom": 266, "band_gap_eV": 3.57, "magnetic_order": "none"}, "notes_on_the_results": {"notes": ["Spin–orbit coupling doesn't change the gap in r²SCAN on this structure, and so is taken not to change HSE06's."]}, "run_times": {"this_property": ["HSE06 single point with band energies (54 atoms, 12 k-points, bands at 7 k-points): 27 s on 32 vCPUs (Intel Xeon).", "r²SCAN single point, 2 runs (54 atoms): 6 s (18 k-points) and 24 s (72 k-points) on 16 vCPUs (Intel Xeon).", "r²SCAN single point with band energies, 3 runs (54 atoms, 18 k-points): from 7 s (bands at 15 k-points) to 30 s (bands at 95 k-points) on 16 vCPUs, summing to 47 s.", "r²SCAN+SOC single point with band energies (54 atoms, 18 k-points, with a search for the band edges over many further k-points): 17 s on 16 vCPUs (AMD EPYC).", "Together these used 39 vCPU-minutes.", "Of these, the runs added for a study of the band edges with spin–orbit coupling (methods run: r²SCAN, r²SCAN+SOC) used 25 vCPU-minutes.", "A calculation may also rest on runs that weren't added for it."]}}